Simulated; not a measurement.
{"formula": "KCaCoH6", "space_group": "F-43m", "property": "orbital make-up of the electronic states", "method": {"name": "r²SCAN, with Löwdin's projections of the states", "program": "our DFT code", "known_error": "In our tests on 61 crystals, our DFT code and VASP agreed within 0.05 eV on a centre and 1 point on a share nine times in ten, but another choice of orbitals often changes a share by 10 to 60% of itself, and typically moves a centre by 0.1 eV, or by 0.3 for an early metal's d and 0.7 for a metal's p."}, "notes": ["Our DFT code projects the states on free atoms' orbitals, made orthogonal by Löwdin's method, and our own script averages over energy, so counts and shares are approximate.", "A shell's centre is the mean energy of the middle 80% of its filled states, over all its element's atoms, and its marks are the means around their 10% and 90% points. Its count includes its share of the bonds, so a formally empty shell has one too.", "Energies are from the valence-band top, and states are counted down to −12 eV, or −17 for K 3p. A shell may have gaps between its marks, so its centre is a mean and needn't be a level. Weight in a distant band can pull a mark far out, and the centre too.", "The shares of the highest filled and the lowest empty state are means over any states that are degenerate with them. Those within 0.3 eV can differ, since a flatter band nearby can outweigh that state.", "The rest of the states lies in shells that aren't named, such as most elements' outer s, or in no orbital, as between the atoms. Most metals' empty p shells aren't projected on, so their neighbours' counts and shares take in part of that weight.", "The empty d shell of Ca is projected on for the shares, and not for the counts.", "The d shell of Ca is wide enough to take in part of the neighbours' states, so its weight in the filled states can be too high.", "The remaining notes are on the crystal's structure and ground state.", "The gap in r²SCAN is typically 20 to 30% too narrow, by our tests."], "values": {"filled_shells": {"K 3p": {"electrons_per_atom": 6.0, "centre_eV": -12.1, "lower_mark_eV": -12.2, "upper_mark_eV": -12.0}, "Co 3d": {"electrons_per_atom": 8.0, "centre_eV": -0.6, "lower_mark_eV": -2.8, "upper_mark_eV": 0.0}, "H 1s": {"electrons_per_atom": 1.4, "centre_eV": -2.38, "lower_mark_eV": -4.8, "upper_mark_eV": -1.5}}, "shares_within_0.3_eV_of_the_valence_band_top_percent": {"Co 3d": 96, "Ca 3d": 1, "H 1s": 1, "the rest": 2}, "shares_within_0.3_eV_of_the_conduction_band_bottom_percent": {"Co 3d": 44, "Ca 3d": 26, "H 1s": 22, "the rest": 9}, "shares_of_the_highest_filled_state_percent": {"Co 3d": 97, "Ca 3d": 1, "H 1s": 1, "the rest": 1}, "shares_of_the_lowest_empty_state_percent": {"Co 3d": 47, "Ca 3d": 23, "H 1s": 22, "the rest": 8}}, "structure": {"cell": {"a": 7.309}, "sites": [["K", "4a", 0, 0, 0], ["Ca", "4b", 0.5, 0.5, 0.5], ["Co", "4c", 0.25, 0.25, 0.25], ["H", "24g", 0.039, 0.25, 0.25]], "relaxed_in": "r²SCAN", "starting_structure": "a calculated one, made by putting other elements into a structure from the Materials Project or the Crystallography Open Database and relaxing it with the learned potential PET-OMat"}, "ground_state": {"method": "r²SCAN", "program": "our DFT code", "energy_above_hull_meV_per_atom": 0, "magnetic_order": "none"}, "notes_on_the_results": {"notes": ["The highest energy at which K 3p holds most of the states is −12.01 eV, and the next band begins 5.60 eV above that."]}, "run_times": {"this_property": ["Our DFT code, r²SCAN single point with density of states, 2 runs (9 atoms, 6×6×6 k-mesh, 13×13×13 k-mesh for the density of states): 23 to 24 s each on 4 vCPUs (Intel Xeon).", "Of these, the runs added for the analysis of the shells (methods run: r²SCAN) used 96 vCPU-seconds.", "Of these, the runs added for the analysis of the band edges (methods run: r²SCAN) used 92 vCPU-seconds.", "A calculation may also rest on runs that weren't added for it."]}}